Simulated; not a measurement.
{"formula": "Sc3Mg2", "space_group": "P4/mmm", "property": "plasma frequency and Fermi velocity", "method": {"name": "r²SCAN", "program": "The DFT code and BoltzTraP2 26.3.1", "known_error": "In our tests on 28 metals, its plasma frequencies missed the measured ones by 13% in the median and were mostly too high, most of all in the magnets Fe and FeSn, at 1.7 and 2.6 times the measured."}, "notes": ["BoltzTraP2 interpolated the bands from 588 irreducible k-points. The sums over the Fermi surface are at 300 K, without spin–orbit coupling. The plasma frequency is Drude's, unscreened. All electrons are taken to have one mean free path λ, which isn't calculated. Correlations that make electrons heavier are left out.", "These are the figures of the magnetic order that is given, and can change much with that order.", "The remaining notes are on the crystal's structure and ground state.", "r²SCAN can give a metal moments that are too large, or that the real one lacks, and can choose the wrong order."], "caution": "The crystal's structure or ground state is in some doubt; see the notes after the results.", "structure": {"cell": {"a": 3.55, "c": 18.798}, "sites": [["Sc", "1a", 0, 0, 0], ["Sc", "1d", 0.5, 0.5, 0.5], ["Sc", "2g", 0, 0, 0.1955], ["Sc", "2g", 0, 0, 0.3938], ["Mg", "2h", 0.5, 0.5, 0.0978], ["Mg", "2h", 0.5, 0.5, 0.2944]], "relaxed_in": "r²SCAN", "starting_structure": "a calculated one from the Alexandria database"}, "values": {"plasma_frequency_eV": 2.46, "rms_fermi_velocity_1e5_m_per_s": 2.41, "resistivity_times_mean_free_path_1e-16_ohm_m2": 22.6, "lowest_plasma_frequency_eV": 1.03, "highest_plasma_frequency_eV": 2.92, "resistivity_times_mean_free_path_along_best_axis_1e-16_ohm_m2": 16.4, "resistivity_times_mean_free_path_along_worst_axis_1e-16_ohm_m2": 94.4}, "ground_state": {"method": "r²SCAN", "program": "dft", "energy_above_hull_meV_per_atom": 12, "magnetic_order": "antiferromagnetic"}, "notes_on_the_results": {"notes": ["The plasma frequency is 2.92 eV in the ab plane and 1.03 along c, with a root mean square of 2.46. On their own k-mesh, these sums have 0.94 states per eV and atom at the Fermi level.", "The resistivity times λ is 16.4 × 10⁻¹⁶ Ω m² in the ab plane and 94.4 along c, with a harmonic mean of 22.6.", "The remaining notes are on the crystal's structure and ground state.", "Against the structure on which the magnetic orders were first compared, the lowest one's relaxation strains the crystal by up to 2.5% and shifts atoms by up to 0.07 Å."]}, "run_times": {"this_property": ["r²SCAN single point with band energies, 7 runs (10 atoms, 392 k-points, spin-polarised): from 32 s (bands at 45 k-points) to 71 s (bands at 320 k-points) on 16 vCPUs (AMD EPYC), summing to 6.0 min.", "BoltzTraP2, band interpolation and Boltzmann transport, 4 runs (10 atoms): from 4 s (18 bands, 45 irreducible k-points) to 9 s (22 bands, 588 irreducible k-points) on 4 vCPUs (AMD EPYC), summing to 22 s.", "Together these used 97 vCPU-minutes."]}}